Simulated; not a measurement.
{"formula": "InSe", "space_group": "Pnnm", "property": "phonon spectrum", "method": {"name": "harmonic phonons by finite displacements in r²SCAN+rVV10", "program": "The DFT code for the forces and phonopy 4.13 for the interpolation, with our own scripts for the force constants and sums", "known_error": "In our tests of r²SCAN on insulators without moments, the highest optical frequency at Γ, without any longitudinal shift, was typically 1.3% from the measured one (91 crystals) and the entropy at 298 K 1.2% (62), with nine in ten within about 6 and 4%, but one soft polar mode was 30% too low."}, "notes": ["The force constants are from frozen waves at 8 distinct wavevectors, on a superlattice that is at least 8 Å across.", "The LO–TO splitting is from Born charges and ε∞ found by perturbation theory with r²SCAN.", "The sums over the modes are given whether or not the crystal survives to each temperature, and leave out anharmonicity and thermal expansion.", "An instability between the calculated wavevectors could be missed, as could a weak one to a uniform strain.", "The Debye temperature is that of a Debye spectrum with the same mean frequency, and can lie far from the usual one, which rests on the sound waves.", "The dispersion's lines are in the reciprocal axes of the conventional cell, and run from Γ up to the wave that doubles the primitive cell. A point with * is interpolated, which is least sure for the lowest branches, and can make a real mode imaginary. At ζ = 0 the longitudinal modes have their shift for that direction. On a superlattice under 10 Å across, a low mode with * can be off by half or more, as one was in our test of HfVGe. Here the interpolation may well make the lowest modes too soft.", "Wavevectors q are in the reciprocal axes of the conventional cell."], "caution": "Some of these results are doubtful; see the notes after them.", "structure": {"cell": {"a": 4.604, "b": 11.074, "c": 4.125}, "sites": [["In", "4g", 0.114, 0.1176, 0], ["Se", "4g", 0.016, 0.6497, 0]], "relaxed_in": "r²SCAN+rVV10", "starting_structure": "a calculated one from the Alexandria database"}, "values": {"has_imaginary_modes": false, "highest_frequency_cm-1": 234, "optical_frequencies_at_gamma_cm-1": [37, 49, 56, 58, 65, 81, 81, 104, 127, 140, 143, 146, 164, 166, 170, 174, 177, 178, 186, 214, 234], "frequencies_at_zone_boundary_cm-1": {"q = (0, 1/2, 0)": [25, 25, 31, 31, 58, 58, 64, 64, 76, 76, 105, 105, 144, 144, 159, 159, 167, 167, 172, 172, 199, 199, 226, 226], "q = (1/2, 0, 1/2)": [45, 45, 58, 58, 61, 61, 74, 74, 90, 90, 121, 121, 144, 144, 158, 158, 176, 176, 176, 176, 184, 184, 222, 222], "q = (1/2, 0, 0)": [47, 47, 48, 48, 51, 51, 59, 59, 81, 81, 132, 132, 166, 166, 167, 167, 167, 167, 174, 174, 190, 190, 225, 225], "q = (1/2, 1/2, 0)": [49, 49, 49, 49, 50, 50, 57, 57, 88, 88, 123, 123, 166, 166, 166, 166, 167, 167, 171, 171, 196, 196, 224, 224], "q = (1/2, 1/2, 1/2)": [51, 51, 54, 54, 69, 69, 76, 76, 87, 87, 113, 113, 140, 140, 155, 155, 175, 175, 178, 178, 197, 197, 217, 217], "q = (0, 1/2, 1/2)": [52, 52, 54, 54, 60, 60, 86, 86, 94, 94, 123, 123, 165, 165, 167, 167, 173, 173, 177, 177, 198, 198, 222, 222], "q = (0, 0, 1/2)": [52, 52, 54, 54, 57, 57, 86, 86, 89, 89, 134, 134, 163, 163, 172, 172, 175, 175, 178, 178, 187, 187, 224, 224]}, "dispersion_cm-1": {"(ζ, 0, 0)": {"ζ = 0": [0, 0, 0, 37, 49, 56, 58, 65, 81, 87, 104, 127, 143, 146, 162, 164, 166, 170, 174, 177, 178, 205, 214, 234], "ζ = 1/8*": [16, 17, 23, 38, 49, 55, 58, 62, 83, 84, 108, 130, 145, 149, 163, 165, 165, 170, 174, 178, 179, 203, 216, 233], "ζ = 1/4*": [31, 32, 41, 43, 50, 53, 57, 58, 78, 85, 116, 134, 151, 154, 165, 165, 167, 171, 174, 179, 182, 199, 218, 231], "ζ = 3/8*": [42, 43, 44, 49, 50, 55, 56, 57, 77, 85, 124, 136, 159, 161, 166, 167, 169, 170, 172, 178, 186, 195, 222, 228], "ζ = 1/2": [47, 47, 48, 48, 51, 51, 59, 59, 81, 81, 132, 132, 166, 166, 167, 167, 167, 167, 174, 174, 190, 190, 225, 225]}, "(0, ζ, 0)": {"ζ = 0": [0, 0, 0, 37, 49, 56, 58, 67, 81, 81, 104, 127, 140, 143, 146, 166, 168, 170, 174, 177, 186, 205, 214, 234], "ζ = 1/8*": [7, 8, 17, 36, 48, 56, 58, 68, 80, 81, 104, 123, 143, 144, 146, 166, 168, 170, 174, 175, 187, 205, 215, 234], "ζ = 1/4*": [13, 16, 32, 34, 46, 57, 58, 70, 78, 80, 104, 116, 143, 146, 149, 166, 168, 171, 171, 174, 190, 205, 217, 232], "ζ = 3/8*": [20, 24, 30, 36, 52, 57, 58, 73, 73, 79, 104, 109, 144, 145, 154, 165, 166, 167, 172, 173, 194, 202, 221, 229], "ζ = 1/2": [25, 25, 31, 31, 58, 58, 64, 64, 76, 76, 105, 105, 144, 144, 159, 159, 167, 167, 172, 172, 199, 199, 226, 226]}, "(0, 0, ζ)": {"ζ = 0": [0, 0, 0, 37, 49, 56, 58, 65, 81, 81, 104, 127, 140, 143, 164, 166, 170, 174, 177, 178, 186, 201, 214, 234], "ζ = 1/8": [18, 19, 33, 47, 49, 61, 63, 68, 80, 81, 107, 129, 136, 156, 161, 162, 173, 176, 177, 178, 186, 199, 216, 233], "ζ = 1/4*": [23, 33, 48, 56, 60, 61, 61, 74, 87, 90, 116, 133, 146, 162, 163, 165, 171, 175, 177, 182, 186, 194, 218, 231], "ζ = 3/8*": [42, 46, 50, 57, 58, 65, 74, 78, 90, 96, 127, 136, 154, 165, 168, 170, 173, 174, 177, 185, 187, 187, 221, 227], "ζ = 1/2": [52, 52, 54, 54, 57, 57, 86, 86, 89, 89, 134, 134, 163, 163, 172, 172, 175, 175, 178, 178, 187, 187, 224, 224]}}, "density_of_states": {"bin_width_cm-1": 20, "percent_of_modes": [0, 5, 18, 10, 9, 4, 4, 9, 24, 9, 3, 6]}, "mean_frequency_cm-1": 126, "mean_frequency_by_element_cm-1": {"In": 110, "Se": 141}, "debye_temperature_of_the_mean_frequency_K": 241, "widest_gap_cm-1": 8, "branch_groups": [{"branches": 10, "range_cm-1": [0, 97], "kinetic_energy_percent": {"In": 69, "Se": 31}}, {"branches": 12, "range_cm-1": [104, 206], "kinetic_energy_percent": {"Se": 67, "In": 33}}, {"branches": 2, "range_cm-1": [214, 234], "kinetic_energy_percent": {"In": 61, "Se": 39}}], "zero_point_energy_meV_per_atom": 23.3, "vibrational_free_energy_meV_per_atom": {"50 K": 22, "100 K": 16, "200 K": -11, "298 K": -49, "600 K": -209, "1000 K": -481}, "vibrational_entropy_J_per_K_mol_atoms": {"50 K": 7.2, "100 K": 17.5, "200 K": 32.2, "298 K": 41.6, "600 K": 58.7, "1000 K": 71.4}, "isochoric_heat_capacity_J_per_K_mol_atoms": {"50 K": 10.9, "100 K": 18.7, "200 K": 23.0, "298 K": 24.0, "600 K": 24.7, "1000 K": 24.9}, "isochoric_specific_heat_at_298_K_J_per_g_K": 0.248, "mean_on_site_force_constant_N_per_m": {"In": 107, "Se": 107}, "rms_displacement_along_one_axis_at_298_K_Å": null, "rms_displacement_along_one_axis_at_0_K_Å": null, "rms_displacement_by_axis_at_298_K_Å": null}, "measured": ["Measured on InSe (hexagonal): Debye temperature 190 K.", "Measured on InSe (phase not stated): heat capacity 50.3 J/(mol K) (298.15 K).", "Measured on InSe (P63/mmc): heat capacity 49.42 J/(mol K) (298.15 K, adiabatic calorimetry).", "Measured on InSe (phase not stated): heat capacity 25.1 J/(K·mol of atoms) (298.15 K).", "Measured on InSe (gamma (layered), R3m): highest zone-centre phonon 227 cm⁻¹ (Raman).", "Measured on InSe (γ (3R), R3m): highest zone-centre phonon 225 cm⁻¹ (single crystal, A1 nonpolar mode, Raman scattering).", "Measured on InSe (phase not stated): standard entropy 83.9 J/(mol K), or 42 J/(K·mol of atoms) (powder, 298.15 K, third-law, low-temperature calorimetry).", "Measured on InSe (phase not stated): standard entropy 19.5 cal/(mol K), or 40.8 J/(K·mol of atoms) (298 K).", "Measured on InSe (rhombohedral, R3m): standard entropy 81.6 J/(mol K) (298 K)."], "ground_state": {"method": "r²SCAN+rVV10", "program": "dft", "energy_above_hull_meV_per_atom": 16, "magnetic_order": "none"}, "notes_on_the_results": {"notes": ["No mode is imaginary at the wavevectors that were calculated. Between them the interpolation dips to 6i cm⁻¹ in a few modes, which is probably its own error. Calculated directly at q = (0, 0, 1/8), where it gave 3i, the lowest mode is 18 cm⁻¹.", "The optical frequencies at Γ are without the shift of the longitudinal modes, which takes none above the highest.", "The zone's boundary is listed only where a wave doubles the cell. The softest mode there has 62% of its kinetic energy on In and 38% on Se, and moves the atoms mostly along c.", "The displacements are unsettled and may be far off, and the sums at 50 to 200 K are less sure than the rest, since they rest on the longest waves, which the interpolation makes too soft.", "The remaining notes are on the crystal's structure and ground state.", "The crystal lies 16 meV per atom above another structure of this formula, one from the Materials Project in space group R3m.", "At its size, the gap in r²SCAN+rVV10 is typically 20 to 40% too narrow, by our tests, and can be under half the real one."]}, "run_times": {"this_property": ["r²SCAN+rVV10 single point, 2 runs (8 atoms): 16 s (168 k-points) and 17 s (128 k-points) on 4 vCPUs (AMD EPYC).", "r²SCAN+rVV10 single point, 35 runs: from 5 s (8 atoms, 128 k-points) to 98 s (64 atoms, 21 k-points) on 16 vCPUs, summing to 14 min.", "r²SCAN DFPT permittivity and Born charges with their ground state (8 atoms, 72 k-points, 360-point k-mesh for the density and further k-points of its own for the field's response): 60 s on 16 vCPUs (AMD EPYC).", "phonopy, phonon spectrum and thermal properties from given force constants (8 atoms): 2 s on 4 vCPUs (AMD EPYC).", "phonopy, phonon density of states from given force constants (8 atoms): 2 s on 4 vCPUs (AMD EPYC).", "phonopy, phonon dispersion from given force constants (8 atoms): 2 s on 4 vCPUs (AMD EPYC).", "Together these used 4.1 vCPU-hours."]}}